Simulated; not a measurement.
{"step": "CHC* → C2* + H*", "face": "CoAl(110)", "about": "Part of a network of reactions for the thermal atomic layer deposition of CoAl on itself. The slab was cut from the crystal at rev-vdW-DF2's lattice (a = 2.839 Å), and is 6.2 Å thick, with its lowest 50% of atoms held and Al and Co outermost. It's the face that NiAl and RhAl have lowest in rev-vdW-DF2, and its surface energy is 5% above that of CoAl's own lowest, (210), at the middle of the film's range of chemical potentials. In rev-vdW-DF2's tests of this slab with Cl, CO and an adatom, a finer k-mesh than the energies' moved an energy of adsorption by up to 0.02 eV (0.8%), a wider cell (where the site was the same) by 0.006 eV (0.3%), and more held layers by 0.04 eV (1.9%), where the percentages are of those energies' mean size. The clean slab has no moment in rev-vdW-DF2, but r²SCAN+rVV10 has a magnetic state that is 41 meV an atom lower, which isn't used.", "method": "Plane-wave PAW DFT in our DFT code. rev-vdW-DF2 made the structures and vibrations, from starts that learned potentials proposed, and r²SCAN+rVV10, optB88-vdW and RPBE are single points on those structures. optB88-vdW is close kin to rev-vdW-DF2, so their agreement shows little, and RPBE has no dispersion, so it binds large fragments too weakly. A star marks what is adsorbed. Each fragment is alone in its cell on a clean face, where a film that grows is crowded and rough. Energies are electronic, with no zero-point energy unless they say so. The slab is Al32Co32, with its lowest 32 atoms held, in a cell of 0.91 nm² by 22.5 Å, with a dipole correction. Its k-mesh is 2×2 shifted for structures and 3×3 shifted for energies, which are extrapolated from a Gaussian smearing of 0.2 eV. Each energy had a search for lower electronic states. rev-vdW-DF2's also tested for a magnet, and the other methods have spin only where it found one. Wavenumbers are with the slab held still, so by the reduced mass the stretch of a bond to one of its atoms is too low, by up to about half where that atom is much the lighter. Reactants and products are each at their lowest found, and apart, from runs that aren't among those timed here. Atoms count as bonded within 1.22 times the sum of their covalent radii plus 0.1 Å, and hollows of different stacking aren't told apart.", "search": "The learned potential PET-MAD began 18 scans and 40 guesses with the bonds half made, and refined the lowest, which it also tried at 24 other places. Another learned potential climbed from 32 copies of the lowest tops. DFT tried 4 of the lowest paths, and a lower one may exist. Moves between sites and conformers are taken to be faster than the step. One calculator jumped between all these structures, which is the likely cause of any warning on its trajectory's energy.", "known_errors": ["Against 15 barriers of small molecules on Ru, Rh, Ir and NiAl, derived from measurements (three are those of functionals that match molecular beams, one of them RPBE), the mean absolute error was 0.41 eV (46% of the mean size) in rev-vdW-DF2, 0.50 (55%) in r²SCAN+rVV10, 0.35 (39%) in optB88-vdW and 0.16 (18%) in RPBE. On average rev-vdW-DF2 put the 7 from the gas 0.56 eV (77%) too low, the 5 splittings on the surface 0.29 eV (31%) too low and the 3 recombinations 0.28 eV (22%) too high. In rev-vdW-DF2, 29 differences between them of over 0.2 eV (0.87 on average) were 58% off, and 86% had the right sign. So rev-vdW-DF2 missed our pass mark (0.2 eV and 25%, with differences under 50% off and 85% right in sign). RPBE met it. Trends between faces are barely tested. No measured case had a halogen, a precursor or a large ligand, or was on Mo or a silicide.", "A random 162 steps were searched again on PET-MAD alone, about three times as hard and from another seed. In rev-vdW-DF2 its top was over 0.1 eV lower (about 14% of a typical barrier) in 24, and that much higher in 11. Only 10 of the lower ones were converged saddles that lead to the products, and those were at most 0.5 eV lower.", "As a test of the program alone, VASP made r²SCAN+rVV10 single points on the same structures for 1099 steps of smaller fragments without spin. Its barriers differed from our DFT code's by a mean 0.004 eV (0.6% of their mean size), and by at most 0.03."], "outcome": "The top is a saddle that was converged on DFT's forces, with a negative curvature along its mode. DFT relaxations from its two sides gave the structures before and after it. Those could stop at 0.05 eV/Å, so either may be a shelf and no true minimum.", "top_above_the_reactants_eV": {"rev-vdW-DF2": 1.3, "r²SCAN+rVV10": 1.34, "optB88-vdW": 1.33, "RPBE": 1.34, "range": "0.04 eV, 3% of their mean size (0.04 eV without RPBE)"}, "reaction_energy_eV": {"rev-vdW-DF2": 0.28, "r²SCAN+rVV10": 0.32, "optB88-vdW": 0.27, "RPBE": 0.35, "range": "0.08 eV, 26% of their mean size (0.05 eV without RPBE)", "signs": "agree"}, "rates": {"about": "By transition-state theory, at kT/h over the highest in free energy of the top and the two sides, with no tunnelling, diffusion or count of equivalent paths. Where two fragments meet, a constant is per site, and is to be multiplied by both coverages. The adsorbate's atoms vibrate harmonically on a rigid slab, with imaginary modes and those under 50 cm⁻¹ raised to that, which understates the entropy of what is loosely bound.", "°C": [200, 300, 400], "forward": {"rev-vdW-DF2_zero_point_change_to_the_top_eV": -0.14, "rev-vdW-DF2_prefactor_over_the_top_at_300_°C_per_s": "1.2e+13", "log10_rate_constant_per_s": {"rev-vdW-DF2": [0.7, 2.9, 4.5], "r²SCAN+rVV10": [0.3, 2.6, 4.2], "optB88-vdW": [0.3, 2.6, 4.2], "RPBE": [0.2, 2.5, 4.1], "range": [0.5, 0.4, 0.4], "range_without_RPBE": [0.4, 0.3, 0.3]}}, "backward": {"rev-vdW-DF2_zero_point_change_to_the_top_eV": -0.02, "rev-vdW-DF2_prefactor_over_the_top_at_300_°C_per_s": "8.3e+12", "log10_rate_constant_per_s": {"rev-vdW-DF2": [2.2, 4.2, 5.5], "r²SCAN+rVV10": [2.3, 4.2, 5.5], "optB88-vdW": [1.8, 3.8, 5.2], "RPBE": [2.5, 4.4, 5.7], "range": [0.7, 0.6, 0.5], "range_without_RPBE": [0.5, 0.4, 0.3]}}}, "in_rev-vdW-DF2": {"apart": {"CHC*": "C to 1 Al and 2 Co (×2)", "C2*": "C to 1 Al and 2 Co (×2)", "H*": "H to 2 Co"}, "along_the_path": {"before": {"eV_against_the_top_on_the_structures_mesh": -0.64, "parting_C2–H3_Å": 1.1, "bonded": "C to 2 Al and 1 Co; C to 1 Al and 2 Co"}, "top": {"eV_against_the_top_on_the_structures_mesh": 0.0, "parting_C2–H3_Å": 1.62, "bonded": "C to 2 Al and 1 Co; C to 1 Al and 2 Co; H to 1 Co"}, "after": {"eV_against_the_top_on_the_structures_mesh": -0.72, "parting_C2–H3_Å": 3.0, "bonded": "C to 2 Al and 1 Co; C to 1 Al and 2 Co; H to 1 Al and 2 Co"}}, "at_the_top": {"bonds_to_the_slab_Å": {"C1–Co(s)": [2.08], "C1–Al(s)": [2.08, 2.19], "C2–Co(s)": [1.83, 1.96], "C2–Al(s)": [2.08], "H3–Co(s)": [1.53]}, "own_bonds_Å": {"C1–C2": 1.32}, "bader_charge_e": -1.61, "bader_charges_e": {"C1": -0.83, "C2": -0.75, "H3": -0.02}, "work_function_eV": {"clean": 5.0, "with_it": 5.03}, "d_band_centre_of_the_bonded_atoms_when_clean_eV": -0.72, "largest_move_of_a_slab_atom_Å": 0.27, "wavenumbers_cm-1": "821i 254 323 376 428 456 533 1507 1810", "structure_Å": "C1 0.00 0.00 1.37; C2 1.17 0.52 1.08; H3 2.50 1.32 1.54; Al(s) -0.16 1.62 -0.09; Al(s) -1.55 -0.79 0.23; Co(s) 0.95 -0.93 -0.22; Co(s) 2.41 1.36 0.02"}}, "doubts": ["Some of these results are doubtful; see the notes after them."], "notes_on_the_results": {"doubts": ["C2* had the program's warning on its electronic state: unconfirmed nonmagnetic state."]}, "run_times": ["a search for a fragment's poses with the learned potential PET-MAD (67 atoms): 91 s on 16 vCPUs (AMD EPYC).", "a search for a step's saddles with the learned potential PET-MAD (67 atoms): 647 s on 16 vCPUs (AMD EPYC).", "rev-vdW-DF2 search for a saddle and its ends in our DFT code, with the learned potential PET-MAD choosing the steps, 2 runs (67 atoms): 312 to 637 s each on 16 vCPUs (AMD EPYC).", "rev-vdW-DF2 relaxation of a slab in our DFT code (64 atoms): 17 s on 16 vCPUs (AMD EPYC).", "rev-vdW-DF2 single point on a slab in our DFT code, with a search for lower electronic states, 3 runs (64 to 67 atoms): 11 to 628 s each on 16 vCPUs (AMD EPYC).", "r²SCAN+rVV10 single point on a slab in our DFT code, with a search for lower electronic states, 2 runs (64 to 67 atoms): 62 to 126 s each on 16 vCPUs (AMD EPYC).", "optB88-vdW single point on a slab in our DFT code, with a search for lower electronic states, 2 runs (64 to 67 atoms): 23 to 45 s each on 16 vCPUs (AMD EPYC).", "RPBE single point on a slab in our DFT code, with a search for lower electronic states, 2 runs (64 to 67 atoms): 15 to 35 s each on 16 vCPUs (AMD EPYC).", "searches for saddles and their ends with a learned potential, and not DFT (67 atoms): 16 s on one shared H100.", "rev-vdW-DF2 force constants of an adsorbate by finite differences in our DFT code (67 atoms): 277 s on 16 vCPUs (AMD EPYC)."]}